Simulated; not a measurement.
{"formula": "Ni3Pt", "space_group": "I4/mmm", "property": "band gap", "method": {"name": "HSE06, without phonons or spin–orbit coupling", "program": "dft", "known_error": "In our tests HSE06 closed several narrow gaps, of up to 0.3 eV, and an optical one of 0.75 eV. A zero can also be false where the real crystal has a lower symmetry."}, "notes": ["The remaining notes are on the crystal's structure and ground state.", "r²SCAN can give a metal moments that are too large, or that the real one lacks, and can choose the wrong order."], "structure": {"cell": {"a": 3.627, "c": 14.441}, "sites": [["Ni", "4c", 0, 0.5, 0], ["Ni", "4d", 0, 0.5, 0.25], ["Ni", "4e", 0, 0, 0.1249], ["Pt", "4e", 0, 0, 0.3748]], "relaxed_in": "r²SCAN", "starting_structure": "a calculated one from the Alexandria database"}, "values": {"band_gap_eV": 0.0}, "ground_state": {"method": "r²SCAN", "program": "dft", "energy_above_hull_meV_per_atom": 0, "band_gap_eV": 0.0, "band_gap_with_spin_orbit_eV": 0.0, "magnetic_order": "ferromagnetic"}, "notes_on_the_results": {"notes": ["Neither spin has a gap at the Fermi level in HSE06."]}, "run_times": {"this_property": ["HSE06 single point with band energies (8 atoms, 144 k-points, bands at 11 k-points, spin-polarised): 2.1 h on 16 vCPUs (AMD EPYC).", "HSE06 single point (8 atoms, 144 k-points, spin-polarised): 83 min on 16 vCPUs (AMD EPYC).", "Together these used 56 vCPU-hours."]}}